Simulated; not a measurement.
{"formula": "CdS", "space_group": "P6_3mc", "property": "point defect", "of": {"defect": "interstitial Cd"}, "method": {"name": "HSE06 supercell at one k-point, with the atoms held where r²SCAN+rVV10 left them after a search in PBEsol, and corrected for its size", "program": "VASP 6.6.1, with our DFT code for the band gap and the permittivities, and pydefect 0.10.1 for the correction", "known_error": "This sort of defect wasn't checked systematically, but donors' levels deeper than 0.1 eV were 0.3 eV from measured ones on average, and anion vacancies' 0.5 eV."}, "notes": ["Charges from +2 to 0 were calculated, in a supercell of 56 atoms whose images lie 11.0 Å apart. There, at one mean-value k-point, away from Γ, VASP relaxed nine defect structures with PBEsol, and then, with r²SCAN+rVV10, the best at each charge that the defect held. A relaxation stops, often at its first step in the second functional, once it is predicted to gain under 4 meV more in the first or 8 meV in the second, and that gain is counted. One that runs out of steps may have up to 50 meV left. The size correction (after Kumagai and Oba) uses a static permittivity of 8.7 to 9.0 by axis.", "Each charge's spin was chosen at a k-point that splits degenerate levels, and in PBEsol unless another came close there, so a higher one may be the true one. Only its likeliest places were calculated, so a lower one may have been missed. Only the nearest neighbours are listed, so longer bonds may be left out.", "The remaining notes are on the crystal's structure and ground state.", "A crystal with this formula and space group has been made, but this one began from another, predicted structure, and needn't have the same arrangement of atoms.", "The gap in r²SCAN+rVV10 is typically 20 to 30% too narrow, by our tests."], "caution": "Some of these results are doubtful; see the notes after them.", "structure": {"cell": {"a": 4.141, "c": 13.489}, "sites": [["Cd", "2a", 0, 0, 0], ["Cd", "2b", "1/3", "2/3", 0.2502], ["S", "2a", 0, 0, 0.188], ["S", "2b", "1/3", "2/3", 0.4382]], "relaxed_in": "r²SCAN+rVV10", "starting_structure": "a calculated one from the Alexandria database"}, "values": {"host_band_gap_eV": 2.18, "stable_charges": [2, 1, 0], "further_charges_may_be_stable": true, "transition_levels": [{"charges": "+2/+1", "above_valence_band_eV": 1.95, "below_conduction_band_eV": 0.23}, {"charges": "+1/0", "above_valence_band_eV": 2.12, "below_conduction_band_eV": 0.06}]}, "ground_state": {"method": "r²SCAN+rVV10", "program": "our DFT code", "energy_above_hull_meV_per_atom": 0, "magnetic_order": "none"}, "notes_on_the_results": {"notes": ["VASP then ran HSE06 on three of the defect's structures and on the perfect cell, with the atoms held. Those are the states that were stable in r²SCAN or might become so, and the hybrid hasn't tested any other charge. The valence-band top is the perfect cell's highest level, moved by r²SCAN's step from its k-point to the true top, and the gap of 2.2 eV is HSE06's by our DFT code.", "As the Fermi level rises through the gap, the defect's charge goes from +2 to +1, then 0. (+2/+1) lies 1.95 eV above the valence-band top and 0.23 eV below the conduction-band bottom. (+1/0) lies 2.12 eV above the valence-band top and 0.06 eV below the conduction-band bottom. No negative state was found to be stable in the gap.", "Counting from the valence-band top, the study from r²SCAN+rVV10's energies, in the same gap, has (+2/+1) at 1.76 eV; (+1/0) at 1.99 eV.", "At a charge of +2, it has 4 S at 2.53 Å. At a charge of +1, with one unpaired electron and 37% of the atoms' spin on one Cd, it has 6 S at 2.69 to 3.25 Å and 6 Cd at 2.92 to 3.27 Å. At a charge of 0, it has 6 S at 2.82 to 3.36 Å and 6 Cd at 2.86 to 3.13 Å.", "No run was made at a negative charge, since the search stops where PBEsol shows no level of the defect's own for more electrons, so such a state isn't ruled out.", "The charge +1 is stable by only 0.09 eV, which is within this method's error, so it may not be stable at all."]}, "run_times": {"this_property": ["Our DFT code, r²SCAN single point, 2 runs (8 atoms): 5 s (72 k-points) and 13 s (243 k-points) on 4 vCPUs (AMD EPYC).", "Our DFT code, r²SCAN single point with band energies, 3 runs (8 atoms): from 8 s (72 k-points, bands at 46 k-points) to 10 s (147 k-points, bands at 4 k-points) on 4 vCPUs (AMD EPYC), summing to 27 s.", "Our DFT code, HSE06 single point (8 atoms, 72 k-points): 27 s on 16 vCPUs (AMD EPYC).", "Our DFT code, r²SCAN DFPT Γ-point phonons, permittivity and Born charges with their ground state (8 atoms, 98 k-points, 300-point k-mesh for the density and further k-points of its own for the field's response): 65 s on 16 vCPUs (AMD EPYC).", "pydefect, finite-size charge corrections, 10 runs: 2 to 3 s each on 4 vCPUs, summing to 25 s.", "Its runs, timed or not, include those on the perfect crystal, and the semilocal search for the defect's structures."]}}